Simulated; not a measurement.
{"formula": "KAg2NpBr8", "space_group": "P-1", "property": "orbital make-up of the electronic states", "method": {"name": "r²SCAN+U (U = 1 eV on Np), with Löwdin's projections of the states", "program": "dft", "known_error": "We haven't tested it with a U on an f shell, and without a U another choice of orbitals often changes a share by 10 to 60% of itself, and typically moves a centre by 0.1 eV, or by 0.3 for an early metal's d and 0.7 for a metal's p."}, "notes": ["The DFT code projects the states on free atoms' orbitals, made orthogonal by Löwdin's method, and our own script averages over energy, so counts and shares are approximate.", "A shell's centre is the mean energy of the middle 80% of its filled states, over all its element's atoms, and its marks are the means around their 10% and 90% points. Its count includes its share of the bonds, so a formally empty shell has one too.", "Energies are from the Fermi level, and states are counted down to −12 eV, or −17 for K 3p, Np 6d and Br 4p. A shell may have gaps between its marks, so its centre is a mean and needn't be a level. Weight in a distant band can pull a mark far out, and the centre too.", "The U lowers the filled states of the shell that it acts on and raises the empty ones, so these figures depend on its size.", "In reality the 5f states of Np are much changed by spin–orbit coupling and by correlation, which are left out, so their figures are only a rough guide.", "Densities of states are of both spins, and are converged to about 5%, except beside narrow peaks and in dips. Those at the Fermi level are averaged over about 0.1 eV, so beside a steep edge they take in its tail.", "The empty d shell of K isn't projected on, though those of Ca, Sr and Ba are. So the other atoms' figures take in part of that weight, and can read up to about a fifth higher than they would beside one of those three.", "The rest of the states lies in shells that aren't named, such as most elements' outer s, or in no orbital, as between the atoms. Most metals' empty p shells aren't projected on, so their neighbours' counts and shares take in part of that weight.", "The d shell of Np is wide enough to take in part of the neighbours' states, so its weight in the filled states and at the Fermi level can be too high.", "These states are calculated without spin–orbit coupling, which would split Br 4p.", "The remaining notes are on the crystal's structure and ground state.", "The ground state's moments on neptunium are the spins alone, without the orbital moments that spin–orbit coupling brings. The real moments on neptunium, and their order, may be quite different, or they may vanish.", "r²SCAN+U can choose the wrong magnetic order, or give one to a crystal that really has none."], "caution": "The crystal's structure or ground state is in some doubt; see the notes after the results.", "structure": {"cell": {"a": 6.8, "b": 7.057, "c": 11.125, "alpha": 127.25, "beta": 86.18, "gamma": 103.42}, "sites": [["K", "1a", 0, 0, 0], ["Ag", "2i", 0.4403, 0.29, 0.7995], ["Np", "1b", 0, 0, 0.5], ["Br", "2i", 0.1066, 0.6191, 0.2268], ["Br", "2i", 0.1272, 0.8481, 0.6548], ["Br", "2i", 0.3866, 0.294, 0.562], ["Br", "2i", 0.5091, 0.2217, -0.0022]], "relaxed_in": "r²SCAN+U (U = 1 eV on Np)", "starting_structure": "a calculated one from the Alexandria database"}, "values": {"filled_shells": {"K 3p": {"electrons_per_atom": 6.0, "centre_eV": -13.07, "lower_mark_eV": -13.1, "upper_mark_eV": -13.0}, "Ag 4d": {"electrons_per_atom": 9.8, "centre_eV": -2.87, "lower_mark_eV": -3.9, "upper_mark_eV": -1.2}, "Np 6d": {"electrons_per_atom": 2.2, "centre_eV": null, "lower_mark_eV": null, "upper_mark_eV": -1.9}, "Np 5f": {"electrons_per_atom": 3.8, "centre_eV": -1.72, "lower_mark_eV": -2.4, "upper_mark_eV": -0.9}, "Br 4p": {"electrons_per_atom": 5.4, "centre_eV": -2.16, "lower_mark_eV": -3.7, "upper_mark_eV": -0.9}}, "states_at_the_fermi_level_per_eV_per_atom": 0.16, "mean_states_per_eV_per_atom_in_ranges_from_the_fermi_level": {"−1.5 to 0 eV": 0.97, "−0.3 to 0 eV": 0.57, "0 to 0.3 eV": 0.15, "0 to 1.5 eV": 0.22}, "shares_at_the_fermi_level_percent": {"Br 4p": 69, "Ag 4d": 27, "Np 5f": 2, "the rest": 2}, "states_at_the_fermi_level_per_eV_per_atom_of_its_element": {"Ag 4d": 0.26, "Np 6d": 0.007, "Np 5f": 0.032, "Br 4p": 0.16}}, "ground_state": {"method": "r²SCAN+U", "program": "dft", "energy_above_hull_meV_per_atom": 33, "magnetic_order": "antiferromagnetic", "kind_of_order_is_decided_in_this_method": false}, "notes_on_the_results": {"notes": ["Part of Np 6d lies far down, among the s bands, which pull its lower mark down to −14.4 eV, and can pull its centre too, which comes out at −4.49 eV, so neither is given as a value.", "Within 1.5 eV of the Fermi level the density of states, per eV and atom and averaged over about 0.1 eV, is highest (1.80) at −1.15 eV. Unaveraged, it is under 0.002, as in a gap or a very light band, from about +0.48 to +1.27 eV.", "The remaining notes are on the crystal's structure and ground state.", "The crystal's relaxation moved far from the starting structure.", "The magnetic order is undecided, since the lowest states are too close to rank with confidence.", "The electrons with a U may settle in several states, and this is the lowest that a search found in this cell.", "The crystal comes out as a metal with its U, which suits insulators: a U favours moments, and an order of charges or orbitals that would open a gap can be missed."]}, "run_times": {"this_property": ["r²SCAN+U single point with density of states (24 atoms, 80 k-points, 504-point k-mesh for the density of states, spin-polarised): 7.6 min on 16 vCPUs (Intel Xeon)."]}}